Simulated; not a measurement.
{"formula": "Sr2P2S6", "space_group": "P2_1/c", "property": "point defect", "of": {"defect": "interstitial H"}, "method": {"name": "HSE06 supercell at one k-point, with the atoms held where r²SCAN left them after a search in PBEsol, and corrected for its size", "program": "VASP 6.6.1, with our DFT code for the band gap and the permittivities, and pydefect 0.10.1 for the correction", "known_error": "This sort of defect wasn't checked systematically, but donors' levels deeper than 0.1 eV were 0.3 eV from measured ones on average, and anion vacancies' 0.5 eV."}, "notes": ["Charges from +1 to −1 were calculated, in a supercell of 60 atoms whose images lie 10.2 Å apart. There, at one mean-value k-point, away from Γ, VASP relaxed 13 defect structures with PBEsol, and then, with r²SCAN, the best at each charge that the defect held. A relaxation stops, often at its first step in the second functional, once it is predicted to gain under 4 meV more in the first or 8 meV in the second, and that gain is counted. One that runs out of steps may have up to 50 meV left. The size correction (after Kumagai and Oba) uses a static permittivity of 7.9 to 8.9 by axis.", "Only its likeliest places were calculated, so a lower one may have been missed. Only the nearest neighbours are listed, so longer bonds may be left out.", "The remaining notes are on the crystal's structure and ground state.", "The gap in r²SCAN is typically 20 to 30% too narrow, by our tests."], "caution": "Some of these results are doubtful; see the notes after them.", "values": {"host_band_gap_eV": 4.27, "stable_charges": [1, -1], "transition_levels": [{"charges": "+1/-1", "above_valence_band_eV": 2.33, "below_conduction_band_eV": 1.94}]}, "structure": {"cell": {"a": 6.717, "b": 7.632, "c": 11.436, "beta": 124.27}, "sites": [["Sr", "4e", 0.2092, 0.1132, 0.2493], ["P", "4e", 0.1285, 0.6071, 0.0655], ["S", "4e", 0.0894, 0.2025, 0.9415], ["S", "4e", 0.2794, 0.688, 0.9633], ["S", "4e", 0.3602, 0.5037, 0.2589]], "relaxed_in": "r²SCAN", "starting_structure": "a calculated one from the Materials Project"}, "ground_state": {"method": "r²SCAN", "program": "our DFT code", "energy_above_hull_meV_per_atom": 0, "magnetic_order": "none"}, "notes_on_the_results": {"notes": ["VASP then ran HSE06 on three of the defect's structures and on the perfect cell, with the atoms held. Those are the states that were stable in r²SCAN or might become so, and the hybrid hasn't tested any other charge. The valence-band top is the perfect cell's highest level, moved by r²SCAN's step from its k-point to the true top, and the gap of 4.3 eV is HSE06's by our DFT code.", "As the Fermi level rises through the gap, the defect's charge goes from +1 to −1. (+1/−1) lies 2.33 eV above the valence-band top and 1.94 eV below the conduction-band bottom. It takes more than one electron at once (negative U), and there the charge 0 lies 0.37 eV higher.", "Counting from the valence-band top, the study from r²SCAN's energies, in the same gap, has (+1/−1) at 2.34 eV.", "At a charge of +1, it has 1 S at 1.35 Å. At a charge of −1, it has 1 S at 1.34 Å, and 2 S atoms have moved 0.6 to 0.7 Å off their sites.", "HSE06 often makes so wide a gap too narrow, by a few tenths of an eV or, in the widest, by over 2 eV, so levels may lie further from one edge or both than is given, and one just inside the true gap may be missed."]}, "run_times": {"this_property": ["Our DFT code, r²SCAN single point (20 atoms, 24 k-points): 18 s on 4 vCPUs (Intel Xeon Platinum 8259CL).", "Our DFT code, HSE06 single point with band energies (20 atoms, 12 k-points, bands at 1 k-point): 78 s on 16 vCPUs (AMD EPYC).", "Our DFT code, r²SCAN single point with band energies (20 atoms, 36 k-points, bands at 4 k-points): 17 s on 4 vCPUs (AMD EPYC).", "Our DFT code, r²SCAN DFPT Γ-point phonons, permittivity and Born charges with their ground state (20 atoms, 24 k-points, further k-points of its own for the field's response): 48 s on 16 vCPUs (AMD EPYC).", "pydefect, finite-size charge corrections, 15 runs: 2 to 3 s each on 4 vCPUs (AMD EPYC), summing to 38 s.", "Its runs, timed or not, include those on the perfect crystal, and the semilocal search for the defect's structures."]}}